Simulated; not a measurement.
{"material": "amorphous SiO₂/largely crystalline HfO₂ with an oxide layer of 50% Ag and 50% Sr, at 10.9×10¹⁴ cations/cm²", "family": "thinner and thicker dipole layers between amorphous silica and largely crystalline hafnia", "design": {"dopant": "Ag", "codopant": "Sr", "share": 50, "cations": 12}, "added_cations_1e14_per_cm2": {"Ag": 5.44, "Sr": 5.44}, "method": "Learned potentials made this structure. NEP89 quenched the two films, and PET-MAD relaxed them, and then, with every mass set to 25 u, melted the middle of the stack at 5000 K, held it at 3200 K for 4.5 ps, cooled it to 1400 K in 9 ps and then to 100 K, and relaxed it. r²SCAN at 500 eV (PAW, Γ point, dipole correction) then relaxed it for up to 12 steps, towards 0.12 eV/Å. Atoms tagged 0 stayed where the potentials put them, and those tagged 2 moved as one body. The undoped stacks' and crystalline oxides' values were calculated beforehand in the DFT code, with the same PAW files. A threshold shift is the vacuum step of a blank, which is the same stack with a layer of HfO₂, less this stack's. The blank's layer has as many cations as this one. What HSE06 adds to the blank is taken from a blank with eight. No cell was tested for whether bonds still join the silica to the hafnia.", "check_against_measurements": "At this dose the method failed its check. With La, Al and Y, mean shifts from the blank were 0.37 V off, where predicting no shift gives 0.29, though the three came out in the measured order. From the stack with no layer, which wasn't the check's zero, they were 0.20 V off. The measured values were interpolated or scaled from other doses, and the other elements and quantities are unchecked at this one. No measured shift was compared for Ag. Measured with Sr alone, in other stacks: the most negative of five caps of unknown dose (Kirsch et al., Applied Physics Letters, 2008), whose shifts were 0.25 to 0.6 V in size (Sivasubramani et al., VLSI Symposium 2007).", "limits": "There is no silicon channel, gate metal or fixed charge, and the layer was put at the interface by hand. The potentials have no explicit long-range electrostatics. PET-MAD's energies favour large dipoles more than r²SCAN's do, so it probably exaggerates differences between layers. The slab's free faces can set its gap. The melt's height is fixed by an assumed volume for each oxide, which the added thickness mostly repeats.", "note": "This is one small glass. Its step scatters from glass to glass by 0.6 to 1.2 V, depending on the layer, so only the mean of many is a prediction. A state's shares are as the DFT code divides it among the atoms, and another division would give other shares.", "zero_of_the_shifts": "The blank only adds HfO₂ to HfO₂, which should shift nothing, yet its vacuum step lies 0.41 ± 0.05 V from that of the stack with no layer, for an unknown cause. So the zero of these shifts is unsure by about that much, and those from the blank were mostly more negative than the measured ones.", "threshold_shift_of_all_cells_V": {"mean": -1.502, "standard_error": 0.084, "cells": 121, "mean_from_the_stack_with_no_layer": -1.075}, "r2SCAN": {"vacuum_step_hafnia_less_silica_eV": 1.327, "slab_gap_eV": 1.975, "highest_filled_state_shares": {"O": 0.47, "Si": 0.0, "Hf": 0.04, "Sr": 0.0, "Ag": 0.49}, "lowest_empty_state_shares": {"O": 0.55, "Si": 0.13, "Hf": 0.0, "Sr": 0.02, "Ag": 0.3}, "threshold_shift_V": -2.411, "largest_force_left_eV_per_angstrom": 1.165, "dopants": {"Ag": {"effective_coordination_number": 3.16, "oxygen_bond_angstrom": 2.32, "share_of_its_oxygens_on_Si": 0.4, "share_of_its_oxygens_on_Hf": 0.65}, "Sr": {"effective_coordination_number": 5.64, "oxygen_bond_angstrom": 2.541, "share_of_its_oxygens_on_Si": 0.45, "share_of_its_oxygens_on_Hf": 0.61}}, "Si_O_Si_bridges": 43, "oxygens_on_one_Si": 11, "O_O_bonds": 0}, "structure_from_the_learned_potentials": {"cell_angstrom": [10.5, 10.5, 30.0], "elements": "O O O Si O O Si O O Si Si Si O O Si Si O Si O Si O Si Si Si O O Si O Si O O O Si Si O O Si O O Si O O Si O O O O O O O O O O Si O Si Si O O Si O O O O O O O O Si O O O O O O O Hf Hf Hf Hf Hf Hf O Hf O Hf O O O O Hf O Hf O O O Hf O O Hf O O O O O O Hf Hf O O O O Hf Hf O O O O O O O O O O Hf O O O O O Hf Hf Hf Hf O Hf O Hf O O O O O Hf O Sr O Sr Sr O O Ag Sr O Sr Ag Ag Ag O O Sr Ag O Ag O", "tags": "100100001000001110111101111100100010100001000010111100110001100001110101211222212111111212221122221122111111212121212111212221212211222212121221111111111111111111111", "positions_angstrom": [[3.667, 1.874, 12.377], [1.394, 6.51, 7.51], [8.62, 4.161, 5.253], [0.644, 5.811, 10.649], [8.257, 10.079, 8.793], [5.277, 7.773, 5.725], [3.845, 8.242, 6.293], [9.301, 0.424, 6.691], [5.128, 8.435, 10.107], [4.896, 7.31, 9.004], [1.675, 0.043, 8.879], [8.517, 4.153, 8.381], [9.757, 8.275, 7.424], [2.667, 0.768, 7.842], [8.182, 0.068, 10.403], [7.34, 2.986, 10.601], [0.146, 3.407, 13.159], [6.628, 7.547, 6.579], [4.4, 6.009, 9.846], [3.019, 0.414, 11.923], [4.133, 2.43, 10.043], [10.212, 6.905, 15.503], [4.367, 3.67, 6.296], [5.655, 9.201, 11.436], [9.416, 9.97, 11.188], [0.703, 4.305, 10.111], [9.98, 4.858, 13.331], [10.352, 5.936, 12.081], [2.022, 5.938, 6.128], [6.277, 7.185, 8.146], [8.424, 5.024, 13.572], [3.202, 4.806, 6.161], [3.911, 0.792, 6.831], [8.727, 9.536, 7.342], [6.623, 2.41, 9.295], [3.847, 7.892, 7.897], [2.722, 7.333, 16.519], [3.892, 2.138, 5.873], [4.679, 3.568, 7.885], [0.535, 7.675, 8.231], [0.061, 2.708, 6.422], [8.354, 1.751, 10.915], [7.195, 4.681, 5.923], [7.486, 8.92, 6.511], [1.434, 8.998, 8.475], [0.747, 5.16, 5.411], [3.096, 8.001, 15.131], [3.81, 9.864, 6.05], [0.053, 6.961, 9.621], [6.627, 10.383, 10.847], [6.449, 8.406, 12.548], [1.821, 0.155, 12.938], [7.202, 4.192, 7.461], [10.064, 4.243, 6.073], [6.021, 4.811, 16.381], [3.689, 5.988, 11.378], [5.148, 2.332, 8.814], [7.341, 6.294, 5.862], [0.371, 0.977, 8.677], [4.486, 2.998, 11.546], [2.246, 0.342, 10.399], [2.702, 7.331, 5.538], [9.688, 4.899, 7.524], [8.979, 2.593, 8.498], [5.714, 4.137, 5.445], [2.129, 6.403, 11.032], [3.756, 4.399, 11.769], [8.098, 4.343, 9.99], [9.943, 1.676, 7.546], [4.084, 6.915, 12.573], [5.21, 1.019, 7.827], [4.233, 9.858, 12.0], [9.945, 0.821, 24.747], [2.821, 10.017, 21.074], [1.341, 4.595, 18.577], [1.196, 3.214, 22.731], [2.949, 4.632, 23.212], [1.196, 1.969, 24.319], [8.202, 7.214, 24.322], [4.812, 5.456, 20.377], [6.448, 4.633, 23.212], [8.176, 3.657, 20.461], [4.496, 4.131, 18.944], [8.043, 10.49, 20.314], [9.946, 4.546, 21.074], [1.29, 4.683, 16.67], [10.357, 3.4, 16.385], [8.207, 8.463, 22.739], [6.454, 4.499, 21.129], [1.198, 5.742, 22.932], [9.949, 9.878, 23.225], [1.2, 8.464, 22.739], [6.502, 0.664, 17.025], [9.925, 10.231, 21.053], [9.952, 8.51, 24.701], [2.947, 8.512, 24.695], [8.197, 1.967, 24.317], [2.946, 3.264, 24.687], [7.758, 2.144, 16.506], [7.349, 5.744, 17.501], [9.946, 3.263, 24.692], [4.697, 0.494, 22.928], [6.466, 6.165, 19.249], [9.019, 6.558, 16.516], [5.528, 10.124, 18.51], [4.359, 7.415, 20.012], [6.11, 8.254, 19.013], [1.286, 3.9, 20.387], [4.699, 5.746, 22.924], [2.617, 3.327, 16.118], [6.445, 3.263, 24.683], [10.317, 2.209, 19.632], [2.946, 9.88, 23.221], [4.392, 3.877, 17.025], [2.952, 6.069, 24.74], [2.933, 4.898, 21.071], [8.2, 0.49, 22.933], [8.296, 4.183, 18.546], [2.414, 2.242, 20.377], [1.556, 10.198, 18.878], [2.947, 0.824, 24.743], [10.492, 0.694, 16.703], [1.195, 0.492, 22.934], [4.695, 3.22, 22.728], [6.447, 9.881, 23.22], [6.354, 9.92, 21.107], [6.449, 6.07, 24.739], [7.336, 1.9, 20.279], [8.203, 3.214, 22.731], [8.2, 5.743, 22.928], [9.459, 2.047, 17.624], [2.559, 8.468, 19.711], [4.696, 1.97, 24.313], [4.7, 7.216, 24.318], [9.948, 6.068, 24.744], [9.949, 4.629, 23.216], [6.449, 7.584, 17.16], [1.199, 7.215, 24.323], [0.888, 7.618, 19.741], [6.45, 8.512, 24.692], [3.228, 5.777, 16.654], [4.698, 8.468, 22.736], [6.445, 0.823, 24.741], [1.168, 0.71, 20.527], [8.025, 8.567, 19.467], [1.86, 8.1, 13.116], [6.473, 10.03, 15.475], [4.827, 1.454, 20.603], [0.25, 2.027, 11.212], [6.118, 3.18, 11.685], [10.144, 8.211, 14.588], [8.688, 8.089, 12.32], [1.113, 1.759, 14.887], [4.863, 1.917, 17.026], [5.502, 7.784, 14.664], [7.869, 3.598, 15.002], [3.149, 0.683, 17.714], [9.66, 7.338, 21.115], [3.068, 8.268, 17.76], [0.314, 5.611, 14.653], [10.065, 8.992, 17.979], [2.507, 4.18, 8.882], [8.272, 0.376, 18.283], [8.363, 9.376, 14.918], [1.02, 7.01, 16.569]]}, "structure_after_r2SCAN": {"cell_angstrom": [10.5, 10.5, 30.0], "elements": "O O O Si O O Si O O Si Si Si O O Si Si O Si O Si O Si Si Si O O Si O Si O O O Si Si O O Si O O Si O O Si O O O O O O O O O O Si O Si Si O O Si O O O O O O O O Si O O O O O O O Hf Hf Hf Hf Hf Hf O Hf O Hf O O O O Hf O Hf O O O Hf O O Hf O O O O O O Hf Hf O O O O Hf Hf O O O O O O O O O O Hf O O O O O Hf Hf Hf Hf O Hf O Hf O O O O O Hf O Sr O Sr Sr O O Ag Sr O Sr Ag Ag Ag O O Sr Ag O Ag O", "tags": "100100001000001110111101111100100010100001000010111100110001100001110101211222212111111212221122221122111111212121212111212221212211222212121221111111111111111111111", "positions_angstrom": [[3.496, 1.856, 12.316], [1.394, 6.51, 7.51], [8.62, 4.161, 5.253], [0.473, 5.602, 10.421], [8.257, 10.079, 8.793], [5.277, 7.773, 5.725], [3.845, 8.242, 6.293], [9.301, 0.424, 6.691], [5.063, 8.512, 10.026], [4.896, 7.31, 9.004], [1.675, 0.043, 8.879], [8.517, 4.153, 8.381], [9.757, 8.275, 7.424], [2.667, 0.768, 7.842], [8.156, 0.117, 10.389], [7.377, 3.158, 10.85], [0.044, 3.138, 12.981], [6.628, 7.547, 6.579], [4.383, 6.022, 9.832], [2.975, 0.357, 11.924], [4.035, 2.405, 9.985], [9.363, 6.673, 15.018], [4.367, 3.67, 6.296], [5.596, 9.166, 11.4], [9.459, 10.018, 11.111], [0.538, 4.12, 9.836], [9.59, 4.39, 12.837], [10.127, 5.609, 11.828], [2.022, 5.938, 6.128], [6.277, 7.185, 8.146], [8.091, 3.959, 12.42], [3.202, 4.806, 6.161], [3.911, 0.792, 6.831], [8.727, 9.536, 7.342], [6.54, 2.596, 9.481], [3.847, 7.892, 7.897], [1.857, 7.107, 16.053], [3.892, 2.138, 5.873], [4.679, 3.568, 7.885], [0.535, 7.675, 8.231], [0.061, 2.708, 6.422], [8.296, 1.742, 10.891], [7.195, 4.681, 5.923], [7.486, 8.92, 6.511], [1.434, 8.998, 8.475], [0.747, 5.16, 5.411], [2.27, 7.86, 14.722], [3.81, 9.864, 6.05], [-0.059, 6.91, 9.551], [6.651, 10.312, 10.903], [6.257, 8.189, 12.45], [1.719, 0.027, 12.835], [7.202, 4.192, 7.461], [10.064, 4.243, 6.073], [5.277, 4.723, 15.895], [3.506, 5.948, 11.256], [5.148, 2.332, 8.814], [7.341, 6.294, 5.862], [0.371, 0.977, 8.677], [4.359, 2.967, 11.511], [2.242, 0.263, 10.379], [2.702, 7.331, 5.538], [9.688, 4.899, 7.524], [8.979, 2.593, 8.498], [5.714, 4.137, 5.445], [1.958, 6.168, 10.756], [3.648, 4.388, 11.715], [8.106, 4.433, 9.938], [9.943, 1.676, 7.546], [3.675, 7.018, 12.38], [5.21, 1.019, 7.827], [4.243, 9.891, 11.996], [9.022, 0.573, 24.208], [1.893, 9.785, 20.543], [0.463, 4.418, 18.058], [0.273, 2.966, 22.192], [2.025, 4.384, 22.673], [0.273, 1.721, 23.78], [7.279, 6.966, 23.783], [3.877, 5.271, 19.916], [5.525, 4.385, 22.672], [7.255, 3.453, 19.931], [3.629, 3.961, 18.448], [7.155, 10.298, 19.847], [9.037, 4.29, 20.543], [0.49, 4.417, 16.161], [9.695, 2.968, 15.936], [7.284, 8.215, 22.2], [5.521, 4.26, 20.591], [0.274, 5.494, 22.393], [9.026, 9.63, 22.686], [0.276, 8.216, 22.2], [5.669, 0.522, 16.598], [9.03, 10.024, 20.531], [9.029, 8.262, 24.162], [2.024, 8.264, 24.156], [7.274, 1.719, 23.778], [2.022, 3.016, 24.148], [6.92, 2.05, 16.093], [6.454, 5.713, 17.102], [9.023, 3.015, 24.153], [3.774, 0.246, 22.389], [5.502, 6.078, 18.85], [8.082, 6.565, 15.989], [4.563, 9.966, 17.996], [3.358, 7.219, 19.577], [5.154, 8.141, 18.735], [0.374, 3.664, 19.838], [3.776, 5.498, 22.385], [1.898, 3.139, 15.684], [5.522, 3.015, 24.144], [9.454, 1.968, 19.023], [2.022, 9.632, 22.682], [3.652, 3.728, 16.536], [2.029, 5.821, 24.201], [2.003, 4.658, 20.545], [7.276, 0.242, 22.394], [7.372, 4.177, 18.102], [1.518, 2.016, 19.837], [0.591, 9.943, 18.363], [2.024, 0.576, 24.204], [9.421, 0.206, 16.005], [0.272, 0.244, 22.395], [3.772, 2.972, 22.189], [5.524, 9.633, 22.681], [5.416, 9.651, 20.53], [5.526, 5.822, 24.2], [6.427, 1.691, 19.712], [7.28, 2.966, 22.192], [7.277, 5.495, 22.389], [8.649, 1.683, 17.06], [1.561, 8.204, 19.251], [3.773, 1.721, 23.774], [3.777, 6.968, 23.779], [9.025, 5.82, 24.205], [9.026, 4.381, 22.677], [5.536, 7.543, 16.822], [0.276, 6.967, 23.784], [-0.093, 7.322, 19.236], [5.527, 8.264, 24.153], [2.407, 5.577, 16.144], [3.775, 8.22, 22.197], [5.522, 0.575, 24.202], [0.274, 0.486, 20.01], [7.129, 8.376, 19.036], [1.237, 8.059, 12.664], [5.749, 9.974, 15.01], [3.914, 1.342, 20.115], [0.202, 1.771, 11.124], [5.948, 3.1, 11.782], [9.525, 7.91, 14.029], [8.415, 8.151, 12.057], [0.65, 1.328, 14.709], [4.066, 1.775, 16.545], [4.791, 7.839, 14.456], [7.154, 3.094, 14.264], [2.466, 0.204, 17.316], [8.633, 6.993, 20.559], [2.127, 8.035, 17.315], [-0.81, 5.199, 14.309], [9.09, 8.647, 17.554], [2.421, 3.884, 8.836], [7.383, 0.13, 17.811], [7.872, 9.643, 14.552], [0.174, 6.697, 16.055]]}, "run_times": ["melt and quench of 2 cells with the learned potential PET-MAD, 64 runs (165 atoms): 2,866 to 7,043 s each on 4 vCPUs (AMD EPYC, Intel Xeon).", "r²SCAN relaxation, 124 runs (165 atoms): 115 to 1,288 s each on 16 vCPUs (AMD EPYC, Intel Xeon).", "HSE06 single point, 4 runs (165 atoms): 513 to 999 s each on 16 vCPUs (AMD EPYC, Intel Xeon)."]}